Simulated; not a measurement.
{"formula": "C2H7AgN6O", "space_group": "P2_1/c", "property": "effective masses", "method": {"name": "r²SCAN+rVV10 without spin–orbit coupling or phonons, as the bare bands' conductivity masses, averaged over each edge's carriers at 300 K", "program": "The DFT code and BoltzTraP2 26.3.1"}, "notes": ["A carrier's mass is the harmonic mean over directions.", "The distance to the next band is the least at one k-point, among the states within 0.1 eV of the edge.", "Values are capped at 50 mₑ. A heavier mass is only rough, and the interpolation's noise can make it far too light.", "The remaining notes are on the crystal's structure and ground state.", "r²SCAN+rVV10 puts Cu's and Ag's filled d levels too high, so such a compound's gap is typically 0.6 to 1.1 eV too narrow, and can close."], "caution": "Some of these results are doubtful; see the notes after them.", "structure": {"cell": {"a": 6.242, "b": 15.451, "c": 6.458, "beta": 104.98}, "sites": [["Ag", "4e", 0.0548, 0.2423, 0.1246], ["C", "4e", 0.4002, 0.0915, 0.8222], ["C", "4e", 0.4327, 0.7368, 0.6157], ["O", "4e", 0.0951, 0.0095, 0.3067], ["N", "4e", 0.2038, 0.6168, 0.505], ["N", "4e", 0.2618, 0.7087, 0.0422], ["N", "4e", 0.3463, 0.6283, 0.0768], ["N", "4e", 0.3812, 0.217, 0.3065], ["N", "4e", 0.4132, 0.65, 0.6118], ["N", "4e", 0.4443, 0.1329, 0.334], ["H", "4e", 0.1515, 0.5296, 0.9267], ["H", "4e", 0.1565, 0.5722, 0.6026], ["H", "4e", 0.2159, 0.0509, 0.3159], ["H", "4e", 0.2113, 0.5866, 0.3666], ["H", "4e", 0.2699, 0.1214, 0.6964], ["H", "4e", 0.3309, 0.074, 0.956], ["H", "4e", 0.4563, 0.0333, 0.7561]], "relaxed_in": "r²SCAN+rVV10", "starting_structure": "a measured one from the Crystallography Open Database"}, "values": {"electron_mass_mₑ": 3.1, "electron_masses_by_direction_mₑ": {"at 16° from a": 1.6, "at 16° from the normal to the ab plane": 3.1, "along b": "over 50"}, "electron_density_of_states_mass_mₑ": 4.3, "effective_density_of_conduction_states_at_300_K_per_cm3": 2.2e+20, "conduction_bottom_at": "Γ", "distance_to_the_next_conduction_band_eV": 0.0, "hole_mass_mₑ": 1.6, "hole_masses_by_direction_mₑ": {"at 12° from [101]": 0.93, "at 10° from [10−1]": 1.3, "along b": "over 50"}, "hole_density_of_states_mass_mₑ": 3.0, "effective_density_of_valence_states_at_300_K_per_cm3": 1.3e+20, "valence_top_at": "Γ", "distance_to_the_next_valence_band_eV": 0.0}, "ground_state": {"method": "r²SCAN+rVV10", "program": "dft", "energy_above_hull_meV_per_atom": 274, "magnetic_order": "none"}, "notes_on_the_results": {"notes": ["Electrons, whose edge lies at Γ: 1.62 mₑ at 16° from a, 3.10 at 16° from the normal to the ab plane and 53 along b, with a harmonic mean of 3.13. Their density-of-states mass, with all bands and valleys, is 4.30 mₑ. At the edge's own wavevector, the next band lies 0.02 eV higher. Among the states within 0.1 eV of the edge, that vertical distance falls to zero.", "Holes, whose edge lies at Γ: 0.93 mₑ at 12° from [101], 1.32 at 10° from [10−1] and 240 along b, with a harmonic mean of 1.63. Their density-of-states mass, with all bands and valleys, is 2.96 mₑ. At the edge's own wavevector, the next band lies 0.01 eV lower. Among the states within 0.1 eV of the edge, that vertical distance falls to zero.", "The remaining notes are on the crystal's structure and ground state.", "Its volume ends 7% smaller than in the measured structure from which it began. The calculation leaves out thermal and zero-point expansion."], "on_the_method": {"known_error": "We have no test on bands as narrow as its electrons', whose masses depend strongly on the functional, and whose real carriers often hop as small polarons, while in our tests the holes' masses of nine semiconductors were 13% off HSE06's."}}, "run_times": {"this_property": ["r²SCAN+rVV10 single point with band energies, 5 runs (68 atoms, 18 k-points): from 20 s (bands at 38 k-points) to 81 s (bands at 320 k-points) on 16 vCPUs (AMD EPYC), summing to 4.9 min.", "BoltzTraP2, band interpolation and Boltzmann transport (68 atoms, 10 bands, 333 irreducible k-points): 5 s on 4 vCPUs (AMD EPYC).", "Together these used 79 vCPU-minutes."]}}